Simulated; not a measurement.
{"formula": "AuGaSe2", "space_group": "P4_2/m", "property": "infrared spectrum", "method": {"name": "r²SCAN+rVV10, from the harmonic vibrations at Γ and the Born charges, with the response to a field in r²SCAN", "program": "dft", "known_error": "In our tests of r²SCAN on 200 measured infrared and Raman lines of 41 crystals, half of the frequencies were within 1.6% and nine in ten within 7%, soft ones worst, but no intensity was compared with a measurement."}, "notes": ["By symmetry, the optical modes are 2Ag + 3Bg + 2Eg, seen in Raman spectra alone; 2Au + 4Eu, seen in infrared spectra alone; and 2Bu, seen in neither.", "Only a few kinds of bond are examined in naming a mode's motion, so it may also stretch others.", "The lines are at their harmonic, transverse frequencies. Stability away from Γ wasn't calculated. Intensities are areas, averaged over directions and for a mole of the formula as it's written. A relative one has the largest as 100, and is null where symmetry forbids the line. Brackets give the direction of the field that is absorbed. Only the main shares of the kinetic energy are given.", "The values leave out spin–orbit coupling.", "The remaining notes are on the crystal's structure and ground state.", "The gap in r²SCAN+rVV10 is typically 20 to 30% too narrow, by our tests."], "caution": "The crystal's structure or ground state is in some doubt; see the notes after the results.", "structure": {"cell": {"a": 5.976, "c": 6.378}, "sites": [["Au", "2c", 0, 0.5, 0], ["Ga", "2e", 0, 0, 0.25], ["Se", "4j", 0.252, 0.1824, 0]], "relaxed_in": "r²SCAN+rVV10", "starting_structure": "a calculated one from the Open Quantum Materials Database"}, "values": {"infrared_active_lines": 6, "strongest_line_cm-1": 215, "its_intensity_km_per_mol": 247, "total_intensity_km_per_mol": 400, "highest_polar_longitudinal_frequency_cm-1": 263, "lines": [{"frequency_cm-1": 43, "symmetry": "Eu (⊥ c)", "relative_intensity": 0, "raman_active": false, "kinetic_energy": "Au 77%, Se 20%"}, {"frequency_cm-1": 54, "symmetry": "Bu", "relative_intensity": null, "raman_active": false, "kinetic_energy": "Au 100%"}, {"frequency_cm-1": 67, "symmetry": "Eg", "relative_intensity": null, "raman_active": true, "kinetic_energy": "Se 54%, Ga 46%"}, {"frequency_cm-1": 72, "symmetry": "Au (∥ c)", "relative_intensity": 0, "raman_active": false, "kinetic_energy": "Au 53%, Se 28%, Ga 18%"}, {"frequency_cm-1": 81, "symmetry": "Eu (⊥ c)", "relative_intensity": 2, "raman_active": false, "kinetic_energy": "Se 40%, Au 35%, Ga 26%"}, {"frequency_cm-1": 147, "symmetry": "Bg", "relative_intensity": null, "raman_active": true, "kinetic_energy": "Se 73%, Ga 27%"}, {"frequency_cm-1": 164, "symmetry": "Bu", "relative_intensity": null, "raman_active": false, "kinetic_energy": "Se 100%"}, {"frequency_cm-1": 188, "symmetry": "Ag", "relative_intensity": null, "raman_active": true, "kinetic_energy": "Se 100%"}, {"frequency_cm-1": 194, "symmetry": "Eg", "relative_intensity": null, "raman_active": true, "kinetic_energy": "Ga 54%, Se 46%", "motion": "stretches Ga–Se"}, {"frequency_cm-1": 200, "symmetry": "Ag", "relative_intensity": null, "raman_active": true, "kinetic_energy": "Se 100%"}, {"frequency_cm-1": 207, "symmetry": "Bg", "relative_intensity": null, "raman_active": true, "kinetic_energy": "Se 99%", "motion": "stretches Au–Se"}, {"frequency_cm-1": 215, "symmetry": "Au (∥ c)", "relative_intensity": 100, "raman_active": false, "kinetic_energy": "Ga 65%, Se 35%", "motion": "stretches Ga–Se"}, {"frequency_cm-1": 224, "symmetry": "Eu (⊥ c)", "relative_intensity": 22, "raman_active": false, "kinetic_energy": "Se 53%, Au 29%, Ga 18%", "motion": "stretches Au–Se"}, {"frequency_cm-1": 254, "symmetry": "Eu (⊥ c)", "relative_intensity": 38, "raman_active": false, "kinetic_energy": "Se 51%, Ga 37%", "motion": "stretches Ga–Se"}, {"frequency_cm-1": 285, "symmetry": "Bg", "relative_intensity": null, "raman_active": true, "kinetic_energy": "Ga 72%, Se 28%", "motion": "stretches Ga–Se"}]}, "ground_state": {"method": "r²SCAN+rVV10", "program": "dft", "energy_above_hull_meV_per_atom": 81, "magnetic_order": "none"}, "notes_on_the_results": {"notes": ["The Born charges, as means over directions and each element's atoms, are 0.18 for Au, 2.33 for Ga and −1.25 for Se. A line's dipole needn't follow from the mean Born charges, since their principal values run from −0.22 to 0.80 for Au, from 1.73 to 3.52 for Ga and from −1.74 to −0.67 for Se.", "The remaining notes are on the crystal's structure and ground state.", "Learned potentials relaxed some other structures of this formula and put them higher, and DFT didn't calculate them, so one may still be lower."]}, "run_times": {"this_property": ["r²SCAN+rVV10 finite-difference Γ-point phonons with their ground state (8 atoms, 96 k-points): 72 s on 16 vCPUs (Intel Xeon).", "r²SCAN DFPT permittivity and Born charges with their ground state (8 atoms, 96 k-points, further k-points of its own for the field's response): 18 s on 16 vCPUs (AMD EPYC).", "Together these used 24 vCPU-minutes."]}}